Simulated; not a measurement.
{"formula": "Ca3LaBi3", "space_group": "P2_13", "property": "band gap under pressure", "method": {"name": "r²SCAN+rVV10, from cells of slightly less and more volume with the shape and atoms relaxed, at 0 K", "program": "dft", "known_error": "In our tests of r²SCAN on nine mostly stiff crystals without moments, the gap's dE/d ln V was on average 1.0 eV from the measured one and its dE/dP 7 meV per GPa, though a soft crystal's error per GPa can be many times that."}, "notes": ["The remaining notes are on the crystal's structure and ground state.", "The ground state's band edges weren't searched for again with spin–orbit coupling, so its gap with that may be too wide. The ground state's two gaps alone don't show whether spin–orbit coupling has inverted the bands.", "Without spin–orbit coupling, the gap in r²SCAN+rVV10 of a compound of Pb, Bi or Po can be far wider than the real one, as it is in PbTe and Bi₂Te₃.", "With spin–orbit coupling a gap in r²SCAN+rVV10 is usually too narrow, unless the bands are inverted, so it needn't be nearer the real one than the gap without."], "caution": "Some of these results are doubtful; see the notes after them.", "structure": {"cell": {"a": 9.691}, "sites": [["Ca", "4a", 0.0712, 0.0712, 0.0712], ["Ca", "4a", 0.5744, 0.5744, 0.5744], ["Ca", "4a", 0.8209, 0.8209, 0.8209], ["La", "4a", 0.3189, 0.3189, 0.3189], ["Bi", "12b", 0.0025, 0.7496, 0.123]], "relaxed_in": "r²SCAN+rVV10", "starting_structure": "a guess, made by putting other elements into another crystal's structure, and relaxing or resizing it with learned potentials"}, "values": {"gap_slope_with_pressure_meV_per_GPa": -21.9, "gap_slope_with_log_volume_eV": 0.93, "least_direct_gap_slope_with_log_volume_eV": 1.38, "hydrostatic_bulk_modulus_GPa": 42.3}, "ground_state": {"method": "r²SCAN+rVV10", "program": "dft", "energy_above_hull_meV_per_atom": 0, "band_gap_eV": 0.93, "band_gap_with_spin_orbit_eV": 0.46, "magnetic_order": "none"}, "notes_on_the_results": {"notes": ["With 2% less and more volume (steps of 0.02 in ln V), and the shape and atoms relaxed, the pressure changes by +0.88 and −0.81 GPa, which is a bulk modulus of 42.3 GPa.", "The r²SCAN+rVV10 gap changes by −19 meV when squeezed and by +18 meV when stretched, so dE/d ln V is 0.93 eV and dE/dP is −21.9 meV per GPa.", "The least direct gap changes by −28 meV when squeezed and by +27 meV when stretched, so its dE/d ln V is 1.38 eV and its dE/dP is −32.7 meV per GPa.", "A slope of under 1 eV in the volume is within the method's error, so even its sign is unsure.", "Spin–orbit coupling more than halves the gap in r²SCAN+rVV10, so these values, which leave it out, may be far off."]}, "run_times": {"this_property": ["r²SCAN+rVV10 relaxation in a fixed cell, 3 runs (28 atoms, 54 k-points): from 24 s (1 step) to 54 s (3 steps) on 16 vCPUs (AMD EPYC), summing to 1.9 min.", "r²SCAN+rVV10 single point with band energies, 3 runs (28 atoms, 32 k-points, bands at 25 k-points): 40 to 42 s each on 16 vCPUs (AMD EPYC), summing to 2.0 min.", "Together these used 63 vCPU-minutes."]}}